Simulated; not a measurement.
{"formula": "VNi6Zn", "space_group": "P4/mmm", "property": "relaxed structure and formation energy", "method": {"name": "r²SCAN", "program": "dft", "known_error": "On magnetic metals in our tests, it missed measured formation enthalpies by 0.08 eV per atom and volumes by 2% on average. Its competing phases and elements may have used any of our builds. Put on one zero, their energies agreed within 0.13 meV per atom in nine of ten, but about one magnetic run in fifty ended in another state."}, "notes": ["A learned potential took the relaxation's first steps, and DFT finished it. No distortion of lower symmetry was looked for, except any that an order of spins or orbitals brings, so the crystal may be unstable against one.", "The hull is built from a list of measured and predicted phases of these elements, in the same method. Most of those were relaxed by a learned potential and then loosely by DFT, which in a few left the potential's cell as it was.", "In our tests the cohesive energies of 22 transition metals missed by 0.4 eV per atom on average, and a compound carries its elements' errors in proportion.", "The states at the Fermi level are averaged over about 0.1 eV.", "A label such as Ni1 counts that element's sites, in the structure's order.", "The formation energy is relative to bcc V, ferromagnetic fcc Ni and hcp Zn.", "Our list of phases has no other structure of this formula, so none was compared."], "caution": "Some of these results are doubtful; see the notes after them.", "structure": {"cell": {"a": 3.532, "c": 6.979}, "sites": [["V", "1a", 0, 0, 0], ["Ni", "1c", 0.5, 0.5, 0], ["Ni", "1d", 0.5, 0.5, 0.5], ["Ni", "4i", 0, 0.5, 0.2448], ["Zn", "1b", 0, 0, 0.5]], "relaxed_in": "r²SCAN", "before_relaxation": {"source": "a calculated one from the Alexandria database", "space_group": "P4/mmm", "cell": {"a": 3.57, "c": 7.088}, "sites": [["V", "1a", 0, 0, 0], ["Ni", "1c", 0.5, 0.5, 0], ["Ni", "1d", 0.5, 0.5, 0.5], ["Ni", "4i", 0, 0.5, 0.2436], ["Zn", "1b", 0, 0, 0.5]]}}, "values": {"formation_energy_eV_per_atom": -0.205, "energy_above_hull_meV_per_atom": 0, "cohesive_energy_eV_per_atom": 4.46, "band_gap_eV": 0.0, "states_at_fermi_level_per_eV_per_atom": 0.6, "unenhanced_sommerfeld_coefficient_mJ_per_K2_per_mol_of_atoms": 1.41, "density_g_per_cm3": 8.94, "volume_Å3_per_atom": 10.88, "magnetic_order": "ferrimagnetic", "kind_of_order_is_decided_in_this_method": false, "net_moment_μB_per_formula_unit": 0.55, "dimensions_of_bonding": 3, "is_polar": false, "nearest_neighbours_Å": {"Ni–Ni": 2.46, "V–Ni": 2.46, "Ni–Zn": 2.5}, "neighbours": {"V": "12 Ni (8 at 2.46 and 4 at 2.50 Å) [cuboctahedron]", "Ni1": "8 Ni at 2.46 Å and 4 V at 2.50 Å [cuboctahedron]", "Ni2": "4 Zn at 2.50 Å and 8 Ni at 2.51 Å [cuboctahedron]", "Ni3": "2 V at 2.46 Å, 8 Ni (2 at 2.46, 4 at 2.50 and 2 at 2.51 Å) and 2 Zn at 2.51 Å [cuboctahedron]", "Zn": "12 Ni (4 at 2.50 and 8 at 2.51 Å) [cuboctahedron]"}, "shortest_distances_of_other_pairs_Å": {"V–Zn": 3.49, "V–V": 3.53, "Zn–Zn": 3.53}, "lowest_mixture_of_other_formulas": [{"formula": "VNi9Zn2", "space_group": "P4/mmm", "share_of_atoms": 0.5, "formation_energy_eV_per_atom": -0.172, "structure_is_from": "Alexandria"}, {"formula": "V2Ni9Zn", "space_group": "P4/mmm", "share_of_atoms": 0.5, "formation_energy_eV_per_atom": -0.207, "structure_is_from": "Alexandria"}], "energy_above_that_mixture_meV_per_atom": -15}, "notes_on_the_results": {"notes": ["The relaxed crystal is itself among the listed phases, one from Alexandria.", "The magnetic order is undecided, since the lowest states are too close to rank with confidence. DFT often gives a metal weak moments that the real one lacks, so this one's may not be real."]}, "run_times": {"relaxation_and_ground_state": ["The learned potential PET-OMat, first guess at the structure, which DFT may not use (8 atoms): 9 s on 4 vCPUs (AMD EPYC).", "r²SCAN single point, 8 runs: from 7 s (8 atoms, 100 k-points, spin-polarised) to 52 s (16 atoms, 243 k-points, spin-polarised, light settings) on 4 vCPUs (AMD EPYC), summing to 3.1 min.", "r²SCAN single point, 3 runs (16 atoms, 256 k-points, spin-polarised, light settings): 19 to 28 s each on 16 vCPUs (AMD EPYC), summing to 72 s.", "r²SCAN relaxation (8 atoms, 432 k-points, spin-polarised, 6 steps): 13 s on 16 vCPUs (AMD EPYC).", "r²SCAN single point with band energies (8 atoms, 980 k-points, bands at 242 k-points, spin-polarised): 14 s on 16 vCPUs (AMD EPYC).", "Together these used 40 vCPU-minutes."]}}